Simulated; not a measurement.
{"formula": "DyZn5", "space_group": "P6/mmm", "property": "electric field gradients and quadrupole couplings", "method": {"name": "r²SCAN", "program": "our DFT code", "known_error": "In our tests on 74 crystals, 83 quadrupole couplings of various elements lay typically 10% from the measured ones, and within 25% four times in five, though small ones can be far off."}, "notes": ["The gradients are for atoms at rest. Vzz is the tensor's principal value of largest size. A coupling is the size of eQVzz/h, for the isotope's tabulated quadrupole moment Q (Stone, IAEA, INDC(NDS)-0833, 2021). A site's number counts its element's sites in the structure's order.", "In our tests on five metals of lanthanides with 4f in the core, each relaxed in both codes, our DFT code's and VASP's gradients at atoms other than the lanthanide and Pt differed by up to a quarter, and small ones and their asymmetries by more.", "Any hyperfine field from the 4f moments of Dy is left out.", "The remaining notes are on the crystal's structure and ground state.", "Dy is calculated as trivalent, with its 4f electrons held in the core, so their moment and levels are left out. Its PAW file is pslibrary's, regenerated with an added f projector that was set by agreement with VASP."], "caution": "The crystal's structure or ground state is in some doubt; see the notes after the results.", "values": {"sites": {"Dy": {"Vzz_1e21_V_per_m2": null}, "Zn1": {"Vzz_1e21_V_per_m2": -3.08, "asymmetry": 0.0, "Vzz_axis": "along c", "isotope": "67Zn", "quadrupole_coupling_size_MHz": 9.08, "highest_NQR_line_MHz": 2.73}, "Zn2": {"Vzz_1e21_V_per_m2": 0.85, "asymmetry": 0.63, "Vzz_axis": "at right angles to c", "isotope": "67Zn", "quadrupole_coupling_size_MHz": 2.51, "highest_NQR_line_MHz": 0.706}}}, "structure": {"cell": {"a": 5.257, "c": 4.123}, "sites": [["Dy", "1a", 0, 0, 0], ["Zn", "2c", "1/3", "2/3", 0], ["Zn", "3g", 0.5, 0, 0.5]], "relaxed_in": "r²SCAN", "starting_structure": "a calculated one from the Materials Project"}, "ground_state": {"method": "r²SCAN", "program": "our DFT code", "energy_above_hull_meV_per_atom": 0, "magnetic_order_without_4f_moments": "none"}, "notes_on_the_results": {"notes": ["In 10²¹ V/m², Vzz comes out as +4.06 (asymmetry 0.00) at Dy. That isn't given as a value, since the 4f electrons are frozen as a round shell, which leaves out their own gradient.", "The remaining notes are on the crystal's structure and ground state.", "Learned potentials relaxed some other structures of this formula and put them higher, and DFT didn't calculate them, so one may still be lower."]}, "run_times": {"this_property": ["Our DFT code, r²SCAN single point with electric field gradients (6 atoms, 5,120 k-points): 12 s on 16 vCPUs (AMD EPYC).", "Our DFT code, r²SCAN single point with electric field gradients (6 atoms, 2,304 k-points): 29 s on 4 vCPUs (AMD EPYC).", "Together these used 5.1 vCPU-minutes."]}}